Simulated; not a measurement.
{"formula": "Zn2Sn2SbAs3", "space_group": "C2", "property": "relaxed structure and formation energy", "method": {"name": "r²SCAN+rVV10", "program": "dft", "known_error": "On compounds with a large volume per atom in our tests, it missed measured formation enthalpies by 0.06 eV per atom and volumes by 1.7% on average. Its competing phases and elements may have used any of our builds. Put on one zero, their energies agreed within 0.13 meV per atom in nine of ten, but about one magnetic run in fifty ended in another state."}, "notes": ["A learned potential took the relaxation's first steps, and DFT finished it. No distortion of lower symmetry was looked for, except any that an order of spins or orbitals brings, so the crystal may be unstable against one.", "The values with spin–orbit coupling rest on a further run, with no atom moved. All the others leave it out.", "The hull is built from a list of measured and predicted phases of these elements, in the same method. Most of those were relaxed by a learned potential and then loosely by DFT, which in a few left the potential's cell as it was.", "A label such as As1 counts that element's sites, in the structure's order.", "Our list of phases has no other structure of this formula, so none was compared.", "Its two gaps alone don't show whether spin–orbit coupling has inverted the bands.", "With spin–orbit coupling a gap in r²SCAN+rVV10 is usually too narrow, unless the bands are inverted, so it needn't be nearer the real one than the gap without."], "caution": "Some of these results are doubtful; see the notes after them.", "structure": {"cell": {"a": 13.328, "b": 5.943, "c": 5.956, "beta": 116.46}, "sites": [["Zn", "4c", 0.1314, 0, 0.8672], ["Sn", "4c", 0.1276, 0.4761, 0.3874], ["Sb", "2a", 0, 0.7682, 0], ["As", "2b", 0, 0.2106, 0.5], ["As", "4c", 0.2498, 0.7372, 0.7707]], "relaxed_in": "r²SCAN+rVV10", "before_relaxation": {"source": "a calculated one from the Open Quantum Materials Database", "space_group": "C2", "cell": {"a": 13.526, "b": 6.05, "c": 6.045, "beta": 116.43}, "sites": [["Zn", "4c", 0.1301, 0, 0.867], ["Sn", "4c", 0.1286, 0.476, 0.3893], ["Sb", "2a", 0, 0.7654, 0], ["As", "2b", 0, 0.2109, 0.5], ["As", "4c", 0.2498, 0.7379, 0.7727]]}}, "values": {"formation_energy_eV_per_atom": -0.193, "energy_above_hull_meV_per_atom": 14, "cohesive_energy_eV_per_atom": 2.98, "band_gap_eV": 0.17, "gap_is_direct": true, "least_direct_gap_eV": 0.17, "density_g_per_cm3": 5.62, "volume_Å3_per_atom": 26.4, "magnetic_order": "none", "formation_energy_with_spin_orbit_eV_per_atom": -0.192, "band_gap_with_spin_orbit_eV": 0.06, "least_direct_gap_with_spin_orbit_eV": 0.06, "dimensions_of_bonding": 3, "is_polar": true, "nearest_neighbours_Å": {"Zn–As": 2.45, "Zn–Sb": 2.61, "Sn–As": 2.62}, "neighbours": {"Zn": "3 As (1 at 2.45, 1 at 2.46 and 1 at 2.47 Å) and 1 Sb at 2.61 Å [ZnAs₃Sb tetrahedron, angles 103 to 114°]", "Sn": "3 As (1 at 2.62, 1 at 2.63 and 1 at 2.64 Å) and 1 Sb at 2.78 Å [SnAs₃Sb tetrahedron, angles 105 to 113°]", "Sb": "2 Zn at 2.61 Å and 2 Sn at 2.78 Å", "As1": "2 Zn at 2.45 Å and 2 Sn at 2.62 Å", "As2": "2 Zn at 2.46 and 2.47 Å and 2 Sn at 2.63 and 2.64 Å"}, "lowest_mixture_of_other_formulas": [{"formula": "ZnSnAs2", "space_group": "I-42d", "share_of_atoms": 0.75, "formation_energy_eV_per_atom": -0.249, "structure_is_from": "the Materials Project"}, {"formula": "ZnSnSb2", "space_group": "I-42d", "share_of_atoms": 0.25, "formation_energy_eV_per_atom": -0.083, "structure_is_from": "the Materials Project"}], "energy_above_that_mixture_meV_per_atom": 14}, "notes_on_the_results": {"notes": ["With a gap as narrow as this crystal's, r²SCAN+rVV10 can put the wrong valley lowest, as it does in Ge.", "Through its 3 As, Zn shares corners with 3 Zn (Zn–As–Zn 113 to 119°) and 6 Sn. Through its 3 As, Sn shares corners with 6 Zn and 3 Sn (Sn–As–Sn 104 to 106°). That count leaves out Sb.", "The formation energy is relative to hcp Zn, grey Sn, rhombohedral Sb and grey As.", "No moments survive from a start with parallel spins.", "The band gap is direct, at Γ.", "In r²SCAN+rVV10, a gap as narrow as this crystal's is often half the real one, or less."]}, "run_times": {"relaxation_and_ground_state": ["The learned potential PET-MAD, first guess at the structure, which DFT may not use (8 atoms): 10 s on 4 vCPUs (Intel Xeon).", "r²SCAN+rVV10 single point, 6 runs (8 atoms): from 11 s (48 k-points, spin-polarised) to 32 s (240 k-points) on 4 vCPUs, summing to 98 s.", "r²SCAN+rVV10 relaxation (8 atoms, 96 k-points, 6 steps): 24 s on 4 vCPUs (Intel Xeon).", "r²SCAN+rVV10 single point with band energies, 3 runs (8 atoms, 128 k-points): from 11 s (bands at 5 k-points) to 62 s (bands at 194 k-points) on 4 vCPUs (Intel Xeon), summing to 88 s.", "r²SCAN+rVV10+SOC single point with band energies (8 atoms, 60 k-points, bands at 11 k-points): 36 s on 4 vCPUs (AMD EPYC 9R14).", "r²SCAN+rVV10+SOC single point with band energies (8 atoms, 60 k-points, with a search for the band edges over many further k-points): 19 s on 16 vCPUs (AMD EPYC).", "Together these used 22 vCPU-minutes."]}}